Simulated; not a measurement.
{"formula": "Mn2Al", "space_group": "Cmcm", "property": "magnetocrystalline anisotropy and orbital moments", "method": {"name": "r²SCAN with spin–orbit coupling, in the projected form, by second variation, summed by tetrahedra", "program": "dft", "known_error": "On 20 ferromagnetic metals in our tests, given their measured structures and orders, it had the measured easy direction for 16 and the anisotropy constant within a factor of two for 10, but another order can reverse its sign. r²SCAN has no unique form for spins that can tilt. On 60 random magnets with small cells, in the DFT code but with smearing, older PAW data and coarser k-meshes, the spin–orbit part in its multicollinear form, which we trust less, differed from the projected form's by a median of 21%, and had the other sign for 6. In the projected form, second variation came within 10% of self-consistent runs for 56 of the 58 of those that had both."}, "notes": ["These values belong to the calculated collinear order, which may well not be the real one, and another order would have others.", "The anisotropy is for 0 K, and includes the dipolar energy. We haven't tested the orbital moments against measurements.", "The remaining notes are on the crystal's structure and ground state.", "r²SCAN can give a metal moments that are too large, or that the real one lacks, and can choose the wrong order.", "r²SCAN's large moments on Mn made several metals' volumes over 5% too large in our tests."], "caution": "The crystal's structure or ground state is in some doubt; see the notes after the results.", "structure": {"cell": {"a": 3.835, "b": 11.358, "c": 3.905}, "sites": [["Mn", "4c", 0, 0.0844, 0.25], ["Mn", "4c", 0, 0.7507, 0.25], ["Al", "4c", 0, 0.4176, 0.25]], "relaxed_in": "r²SCAN", "starting_structure": "a calculated one from the Alexandria database"}, "values": {"anisotropy_constant_MJ_per_m3": 0.19, "anisotropy_energy_meV_per_magnetic_atom": 0.025, "easy_axis": "a", "hard_axis": "b", "direction_is_clear_of_the_k_point_error": true, "spin_magnetisation_T": 0.11, "orbital_moments_μB": {"spins along a": {"Mn1": 0.014, "Mn2": 0.008}, "spins along c": {"Mn1": 0.011, "Mn2": 0.009}}}, "ground_state": {"method": "r²SCAN", "program": "dft", "energy_above_hull_meV_per_atom": 29, "magnetic_order": "ferrimagnetic"}, "notes_on_the_results": {"notes": ["In the calculated order, spins are opposed in all of the Mn1–Mn2 pairs at 2.70 Å and in none of the Mn1–Mn1 pairs at 2.74 Å. An element's sites are numbered as they come in the structure. The real crystal's pattern can be another.", "Spin–orbit coupling is added to the collinear state by second variation. In r²SCAN the spin moments within atomic spheres are Mn1 −3.29, Mn2 3.66 μB.", "The easiest direction is a. Spins along c cost 0.0250 meV per magnetic atom more, and along b, the hardest, 0.1719. The barrier between the first two is K = 0.189 MJ/m³, to within about 0.011 from the k-points and how they are summed.", "In meV per magnetic atom, the energy along c less that along a is made of +0.041 from spin–orbit coupling in second variation with smearing, +0.001 from removing the smearing and −0.016 from the dipolar fields between the atoms (without a sample's shape). Half the change in each element's spin–orbit energy is Mn +0.040, Al +0.001. That splits what two elements cause together equally between them, and would add up to the first part if second order were exact.", "Orbital moments are means over a site's atoms, projected on orthogonalised (Löwdin) atomic orbitals, in second variation, and positive where parallel to the atom's spin.", "The anisotropy field 2|K|/M would be 4.1 T and the hardness 4.26, but no field, magnetic hardness or energy product is given as a value where μ₀M is under 0.2 T.", "The dipolar part is summed over the spin density of the run without spin–orbit coupling. It leaves out each atom's field on itself, taking an atom to be all the points that lie nearest to it.", "In its projected form, r²SCAN sees the spin density only along the direction that is being tested, so a tilt of the spins away from that direction has no exchange field.", "The finest k-mesh has 4,608 points. The directions' energies are summed on it by tetrahedra, which have no smearing but converge more slowly with the k-mesh. The density, the spin and orbital moments and the elements' shares have a Gaussian smearing of 0.1 eV. The PAW data and the cutoff, of 528 eV, are the defaults of the DFT code.", "The remaining notes are on the crystal's structure and ground state.", "The crystal's relaxation moved far from the starting structure."]}, "run_times": {"this_property": ["r²SCAN single point (6 atoms, 576 k-points, spin-polarised): 14 s on 4 vCPUs (Intel Xeon).", "NumPy and SciPy, dipolar sum over the spin density: 2 s on 4 vCPUs (Intel Xeon).", "r²SCAN single point with force-theorem magnetic anisotropy, continued from the converged state (6 atoms, 576 k-points, 4,608-point k-mesh for the non-self-consistent bands, spin-polarised): 1.9 min on 4 vCPUs (Intel Xeon).", "Together these used 8.5 vCPU-minutes."]}}